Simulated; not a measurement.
{"formula": "Zr5Te6", "space_group": "P-3m1", "property": "vacancy", "of": {"defect": "Te vacancy", "site": ["Te", "6i", 0.1068, 0.8932, 0.2898], "charge": 0}, "method": {"name": "r²SCAN+rVV10 supercell, relaxed in a fixed cell", "program": "dft", "known_error": "In 25 pure metals the vacancy's energy was 0.3 eV from the measured one on average and up to 1.1 eV off; no alloy or metallic compound was checked, and of magnetic compounds only two oxides, whose O vacancies were 0.3 and 0.9 eV too high."}, "notes": ["It is in a supercell of 66 atoms that repeats every 11.8 Å.", "In the compound the chemical potential of Te is at most its element's, and wherever it is lower, the vacancy costs less by as much.", "An element's sites are numbered in the order in which the structure lists them.", "The values leave out spin–orbit coupling."], "structure": {"cell": {"a": 11.762, "c": 7.112}, "sites": [["Zr", "1a", 0, 0, 0], ["Zr", "2d", "1/3", "2/3", 0.4886], ["Zr", "6g", 0.2976, 0, 0], ["Zr", "6h", 0.3634, 0, 0.5], ["Te", "6i", 0.1068, 0.8932, 0.2898], ["Te", "6i", 0.2245, 0.7755, 0.7545], ["Te", "6i", 0.4411, 0.5589, 0.2083]], "relaxed_in": "r²SCAN+rVV10", "starting_structure": "a calculated one from the Materials Project"}, "values": {"formation_energy_with_its_atom_put_in_its_element_eV": 3.91, "the_same_with_no_atom_moved_eV": 4.09, "element_as": "trigonal Te (space group P3_121)", "change_of_net_moment_muB": 0.0}, "ground_state": {"method": "r²SCAN+rVV10", "program": "dft", "energy_above_hull_meV_per_atom": 21, "magnetic_order": "none"}, "notes_on_the_results": {"notes": ["Of the sites that DFT relaxed, the cheapest is Te1.", "Relaxing moves the nearest atoms: 5 Zr by between 0.14 Å inwards and 0.03 Å outwards.", "A learned potential (PET-OMat) gave DFT its first guesses, and found no other low minimum by pushing the atoms around this vacancy. Also relaxed: Te3, 0.01 eV higher (its largest move is Zr's 0.17 Å); Te2, 0.16 eV higher (its largest move is Zr's 0.32 Å)."]}, "run_times": {"this_property": ["The learned potential PET-OMat, relaxations of a supercell with a vacancy (65 atoms, 3 defect positions): 45 s on 16 vCPUs (AMD EPYC).", "r²SCAN+rVV10 relaxation in a fixed cell, 6 runs (18 k-points): from 13 min (66 atoms, 4 steps) to 2.3 h (65 atoms, spin-polarised, 6 steps) on 16 vCPUs, summing to 3.8 h.", "r²SCAN+rVV10 single point, 14 runs: from 20 s (33 atoms, 36 k-points) to 32 min (65 atoms, 100 k-points) on 16 vCPUs, summing to 2.6 h.", "r²SCAN+rVV10 single point (65 atoms, 100 k-points, spin-polarised): 40 min on 32 vCPUs (AMD EPYC).", "Together these used 123 vCPU-hours.", "Its runs, timed or not, include those on the perfect crystal, but not any shared ones behind its element's energy."]}}